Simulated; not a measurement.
{"formula": "V12Ga3As", "space_group": "Pmmm", "property": "orbital make-up of the electronic states", "method": {"name": "r²SCAN, with Löwdin's projections of the states", "program": "our DFT code", "known_error": "In our tests on 61 crystals, our DFT code and VASP agreed within 0.05 eV on a centre and 1 point on a share nine times in ten, but another choice of orbitals often changes a share by 10 to 60% of itself, and typically moves a centre by 0.1 eV, or by 0.3 for an early metal's d and 0.7 for a metal's p."}, "notes": ["Our DFT code projects the states on free atoms' orbitals, made orthogonal by Löwdin's method, and our own script averages over energy, so counts and shares are approximate.", "A shell's centre is the mean energy of the middle 80% of its filled states, over all its element's atoms, and its marks are the means around their 10% and 90% points. Its count includes its share of the bonds, so a formally empty shell has one too.", "Energies are from the Fermi level, and states are counted down to −17 eV. A shell may have gaps between its marks, so its centre is a mean and needn't be a level. Weight in a distant band can pull a mark far out, and the centre too.", "Densities of states are of both spins, and are converged to about 5%, except beside narrow peaks and in dips. Those at the Fermi level are averaged over about 0.1 eV, so beside a steep edge they take in its tail.", "The rest of the states lies in shells that aren't named, such as most elements' outer s, or in no orbital, as between the atoms. Most metals' empty p shells aren't projected on, so their neighbours' counts and shares take in part of that weight.", "The remaining notes are on the crystal's structure and ground state.", "r²SCAN can give a metal moments that are too large, or that the real one lacks, and can choose the wrong order."], "caution": "The crystal's structure or ground state is in some doubt; see the notes after the results.", "values": {"filled_shells": {"V 3d": {"electrons_per_atom": 4.0, "centre_eV": -1.5, "lower_mark_eV": -3.6, "upper_mark_eV": -0.3}, "Ga 4s": {"electrons_per_atom": 1.2, "centre_eV": -7.32, "lower_mark_eV": -8.3, "upper_mark_eV": -4.4}, "Ga 4p": {"electrons_per_atom": 2.8, "centre_eV": -2.81, "lower_mark_eV": -4.8, "upper_mark_eV": -0.9}, "As 4s": {"electrons_per_atom": 1.5, "centre_eV": -12.56, "lower_mark_eV": -12.8, "upper_mark_eV": -9.7}, "As 4p": {"electrons_per_atom": 3.8, "centre_eV": -4.85, "lower_mark_eV": -5.7, "upper_mark_eV": -2.3}}, "states_at_the_fermi_level_per_eV_per_atom": 1.24, "mean_states_per_eV_per_atom_in_ranges_from_the_fermi_level": {"−1.5 to 0 eV": 1.13, "−0.3 to 0 eV": 1.28, "0 to 0.3 eV": 1.06, "0 to 1.5 eV": 0.7}, "shares_at_the_fermi_level_percent": {"V 3d": 87, "Ga 4p": 4, "As 4p": 1, "the rest": 8}, "states_at_the_fermi_level_per_eV_per_atom_of_its_element": {"V 3d": 1.44, "Ga 4s": 0.021, "Ga 4p": 0.29, "As 4s": 0.019, "As 4p": 0.13}}, "structure": {"cell": {"a": 4.764, "b": 4.747, "c": 9.52}, "sites": [["V", "2m", 0, 0.2514, 0], ["V", "2n", 0, 0.2564, 0.5], ["V", "2s", 0.5, 0, 0.1247], ["V", "2s", 0.5, 0, 0.3752], ["V", "4x", 0.2492, 0.5, 0.2543], ["Ga", "1f", 0.5, 0.5, 0], ["Ga", "2q", 0, 0, 0.2518], ["As", "1h", 0.5, 0.5, 0.5]], "relaxed_in": "r²SCAN", "starting_structure": "a calculated one from the Alexandria database"}, "ground_state": {"method": "r²SCAN", "program": "our DFT code", "energy_above_hull_meV_per_atom": 37, "magnetic_order": "antiferromagnetic", "kind_of_order_is_decided_in_this_method": false}, "notes_on_the_results": {"notes": ["Within 1.5 eV of the Fermi level the density of states, per eV and atom and averaged over about 0.1 eV, is highest (1.57) at the lower end of that range. Within 1.5 eV of the Fermi level it is lowest (0.42) at +0.55 eV.", "The remaining notes are on the crystal's structure and ground state.", "The magnetic order is undecided, since the lowest states are too close to rank with confidence."]}, "run_times": {"this_property": ["Our DFT code, r²SCAN single point with density of states (32 atoms, 144 k-points, 700-point k-mesh for the density of states, spin-polarised): 8.7 min on 16 vCPUs (AMD EPYC)."]}}